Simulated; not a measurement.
{"formula": "ScMgCu4", "space_group": "F-43m", "property": "orbital make-up of the electronic states", "method": {"name": "r²SCAN, with Löwdin's projections of the states", "program": "our DFT code", "known_error": "In our tests on 61 crystals, our DFT code and VASP agreed within 0.05 eV on a centre and 1 point on a share nine times in ten, but another choice of orbitals often changes a share by 10 to 60% of itself, and typically moves a centre by 0.1 eV, or by 0.3 for an early metal's d and 0.7 for a metal's p."}, "notes": ["Our DFT code projects the states on free atoms' orbitals, made orthogonal by Löwdin's method, and our own script averages over energy, so counts and shares are approximate.", "A shell's centre is the mean energy of the middle 80% of its filled states, over all its element's atoms, and its marks are the means around their 10% and 90% points. Its count includes its share of the bonds, so a formally empty shell has one too.", "Energies are from the Fermi level, and states are counted down to −12 eV, or −17 for Sc 3d. A shell may have gaps between its marks, so its centre is a mean and needn't be a level. Weight in a distant band can pull a mark far out, and the centre too.", "Densities of states are of both spins, and are converged to about 5%, except beside narrow peaks and in dips. Those at the Fermi level are averaged over about 0.1 eV, so beside a steep edge they take in its tail.", "The d shell of Sc is wide enough to take in part of the neighbours' states, so its weight in the filled states and at the Fermi level can be too high."], "caution": "Some of these results are doubtful; see the notes after them.", "structure": {"cell": {"a": 7.002}, "sites": [["Sc", "4a", 0, 0, 0], ["Mg", "4c", 0.25, 0.25, 0.25], ["Cu", "16e", 0.6245, 0.6245, 0.6245]], "relaxed_in": "r²SCAN", "starting_structure": "a calculated one from the Open Quantum Materials Database"}, "values": {"filled_shells": {"Sc 3d": {"electrons_per_atom": 2.1, "centre_eV": -2.15, "lower_mark_eV": -4.8, "upper_mark_eV": -0.3}, "Cu 3d": {"electrons_per_atom": 9.8, "centre_eV": -3.25, "lower_mark_eV": -4.4, "upper_mark_eV": -2.1}}, "states_at_the_fermi_level_per_eV_per_atom": 0.45, "mean_states_per_eV_per_atom_in_ranges_from_the_fermi_level": {"−1.5 to 0 eV": 0.42, "−0.3 to 0 eV": 0.5, "0 to 0.3 eV": 0.46, "0 to 1.5 eV": 0.48}, "shares_at_the_fermi_level_percent": {"Sc 3d": 31, "Cu 3d": 15, "the rest": 55}, "states_at_the_fermi_level_per_eV_per_atom_of_its_element": {"Sc 3d": 0.83, "Cu 3d": 0.1}}, "ground_state": {"method": "r²SCAN", "program": "our DFT code", "energy_above_hull_meV_per_atom": 0, "magnetic_order": "none"}, "notes_on_the_results": {"notes": ["Within 1.5 eV of the Fermi level the density of states, per eV and atom and averaged over about 0.1 eV, is highest (0.85) at the upper end of that range. Within 1.5 eV of the Fermi level it is lowest (0.28) at +0.50 eV.", "The rest of the states lies in shells that aren't named, such as most elements' outer s, or in no orbital, as between the atoms. At the Fermi level it is so large that the named shells are a poor description. Most metals' empty p shells aren't projected on, so their neighbours' counts and shares take in part of that weight."]}, "run_times": {"this_property": ["Our DFT code, r²SCAN single point with density of states (6 atoms, 9×9×9 k-mesh, 16×16×16 k-mesh for the density of states): 24 s on 4 vCPUs (AMD EPYC)."]}}